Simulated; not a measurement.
{"property": "XPS core-level shifts at a defect", "host": "wurtzite ZnO", "formula": "ZnO", "space_group": "P6_3mc", "defect": "Li on a site of Zn next to Si on a site of Zn", "symbol": "Li_Zn–Si_Zn(+1)", "charge": 1, "series": ["Core-level shifts of Si in wurtzite ZnO", "Core-level shifts of Li in wurtzite ZnO", "Core-level shifts of the host's atoms around a guest on a site of Zn next to Si on a site of Zn in wurtzite ZnO"], "method": "Every value is calculated by DFT, and not measured, in the plane-wave PAW program VASP 6.6.1. The cell has 140 sites, on a lattice from r²SCAN in our DFT code, with one mean-value k-point, a cutoff of 410 eV, a finer grid for the density than usual and the PAW files Li_GW, O, Si_GW and Zn. The start is the lowest state of this charge in an earlier search of many sites, shapes and spins, in r²SCAN and HSE06. Its relaxation is in the meta-GGA r²SCAN, as a closed shell. That state's bonds, charges and core levels are used to choose at most three atoms, within 5.5 Å of the defect. On that structure, r²SCAN, the screened hybrid HSE06 and the GGA PBEsol give each one's binding energy as the difference of two total energies (ΔSCF), without and with a whole core hole. Its electron leaves the cell, the valence electrons relax, and the atoms and the other core electrons are held. The hole has no spin, and there is no spin–orbit coupling. Such an energy holds a constant of the PAW file, so only its shift is given, from a reference in the same supercell. Our own code aligns each cell with the perfect one by its far atoms' core levels, and takes out the potential of a charged defect's images, as Kumagai and Oba's point charges (Phys. Rev. B 89, 195205) in the crystal's calculated static permittivity. Bader charges are from critic2, with the smooth valence density summed in the whole density's basins, so they can differ from all-electron ones. The warm-ups start from neutral atoms' density, which in a charged cell draws a harmless warning from VASP's mixer (BRMIX).", "definitions": "A positive shift is to a higher binding energy. It's that between two peaks of one sample, with one Fermi level, in the limit of few defects. A defect that moves the Fermi level also moves all the peaks together, which isn't counted. A charged defect's own potential is counted, with no screening by free carriers or by a nearby defect of the other sign. The initial-state part is from the Kohn–Sham core level in the ground state, and the screening part is the rest, which is negative where the electrons screen the hole better than at the reference. The final state is the one that an SCF with a closed shell reached, and there are no satellites, widths or intensities. Few atoms lie beside a dilute defect, so a shift doesn't show that its peak could be seen. A small v is a vacancy.", "lab_check": "This method missed its lab check, whose mark was a mean miss of 25%. On 36 shifts of a host's atom with one or two known bonds changed, r²SCAN's mean miss was 0.63 eV, or 56% of the measured shifts' mean size (59% in HSE06 and 52% in PBEsol). Of the 34 that were measured at 0.3 eV or more, it gave 33 the right sign and 1 almost no shift, but it gave the smaller shift of Si–H in silicon the wrong sign. All are lines of O, C, Si, Ge or As, so no metal's line was checked, and none was measured at a lone defect in a bulk crystal. They are of the same bond at a surface, at an interface or in a film, where its strain, screening and charge differ. Our shift was too large in 13 of the 14 where our defect was charged (mostly O–H), and too small in 15 of the 22 where it was neutral. On 6 shifts between two forms of a guest, mostly in heavily doped or implanted samples, r²SCAN's mean miss was 2.55 eV (89%), with every sign right. Most of that miss is from two shifts in SiO₂ between forms of opposite charge, which it made about 2.5 times too large.", "known_error": "In our tests in r²SCAN, a cell about twice as large moved 35 shifts at 16 charged defects by a mean 0.02 eV (1.5% of their mean size) and at most 0.08, and 12 shifts at 6 neutral ones by a mean 0.04 eV (6%) and at most 0.15, at a deep defect in silicon. A cutoff of 600 eV with harder PAW files for the light elements moved 20 shifts by a mean 0.01 eV (0.7%). Like atoms' core levels in the perfect cells differ by up to 0.04 eV, and mostly by under 0.01, so a shift of under 0.1 eV means little. Searching 61 defects again, with three times the random moves, found a lower state at 7 of their 183 stable charges (4%).", "notes": ["In our tests on a few gas molecules, the frozen core of this PAW file for Si made Si 2p shifts about 10% larger than all-electron ΔSCF's in PySCF with bonds to F or Cl, and about 20% with bonds to O."], "lines": [{"line": "Si 2p", "atom": "Si1", "which": "the defect's own Si", "neighbours_in_r²SCAN": "4 O at 1.64 to 1.67 Å", "Bader_charge_in_r²SCAN_e": 3.19, "against": "the line of Si_Zn(+2) in the same crystal", "shift_eV": {"r²SCAN": -0.48, "HSE06": -0.5, "PBEsol": -0.46}, "agreement_between_methods": "The three methods agree on the sign. They span 0.04 eV, or 8% of their mean size.", "parts_in_r²SCAN_eV": {"initial_state": -0.51, "screening": 0.03}, "alignment_and_images_included_in_r²SCAN_eV": -0.42, "reference_sites_in_r²SCAN": [{"neighbours": "4 O at 1.66 to 1.67 Å", "Bader_charge_e": 3.19}]}, {"line": "Li 1s", "atom": "Li2", "which": "the defect's own Li", "neighbours_in_r²SCAN": "4 O at 1.92 to 2.22 Å", "Bader_charge_in_r²SCAN_e": 0.86, "against": "the line of Li_Zn(-1) in the same crystal", "shift_eV": {"r²SCAN": 1.13, "HSE06": 1.17, "PBEsol": 1.09}, "agreement_between_methods": "The three methods agree on the sign. They span 0.08 eV, or 7% of their mean size.", "parts_in_r²SCAN_eV": {"initial_state": 1.07, "screening": 0.06}, "alignment_and_images_included_in_r²SCAN_eV": 0.78, "reference_sites_in_r²SCAN": [{"neighbours": "4 O at 1.97 to 1.98 Å", "Bader_charge_e": 0.86}]}, {"line": "O 1s", "atom": "O3", "which": "the O whose bonds the defect changes most, or one of several such, which is on or near a site of its own, 1.6 Å from the nearest part of the defect", "neighbours_in_r²SCAN": "1 Si at 1.64 Å, 2 Zn at 2.06 Å and 1 Li at 2.22 Å", "Bader_charge_in_r²SCAN_e": -1.51, "against": "the line of O in the perfect crystal", "shift_eV": {"r²SCAN": 1.45, "HSE06": 1.5, "PBEsol": 1.31}, "agreement_between_methods": "The three methods agree on the sign. They span 0.19 eV, or 13% of their mean size.", "parts_in_r²SCAN_eV": {"initial_state": 0.86, "screening": 0.59}, "alignment_and_images_included_in_r²SCAN_eV": 0.36, "reference_sites_in_r²SCAN": [{"neighbours": "4 Zn at 1.97 to 1.98 Å", "Bader_charge_e": -1.27}]}], "structure_in_r²SCAN": {"shape": "One Si lies on a 4-fold site of Zn, with 4 O at 1.64 to 1.67 Å. One Li lies on a 4-fold site of Zn, with 4 O at 1.92 to 2.22 Å. Those two atoms are 3.26 Å apart.", "largest_force_eV_per_Å": 0.03, "triplet_above_the_closed_shell_at_this_structure_and_k_point_eV": 2.05, "nearest_and_most_shifted_atoms": {"columns": "atom, x, y and z (Å from the defect's middle), Bader charge (e), and initial-state shift (eV; Li 1s, O 1s, Si 2p and Zn 2p) from its own site in the perfect crystal, or for one of the defect's own atoms from its reference", "rows": ["Si1 0.846 -0.487 -1.307 +3.19 -0.51", "Li2 -0.846 0.487 1.307 +0.86 +1.07", "O3 0.885 -0.511 0.335 -1.51 +0.86", "O4 -0.513 0.295 -1.862 -1.49 +1.25", "O5 2.203 0.303 -1.871 -1.49 +1.33", "O6 0.836 -2.059 -1.869 -1.49 +1.35", "O7 -0.776 2.299 0.670 -1.29 -0.31", "O8 -2.388 -0.477 0.672 -1.29 -0.30", "O9 -0.774 0.450 3.241 -1.29 -0.39", "Zn10 -2.372 -0.451 3.858 +1.27 +0.07", "Zn11 -2.370 3.214 1.297 +1.27 +0.09", "Zn12 -0.786 2.284 3.864 +1.27 +0.06", "Zn13 -3.983 0.448 1.295 +1.27 +0.11", "Zn14 -0.768 2.337 -1.243 +1.27 +0.61", "Zn15 -2.411 -0.509 -1.244 +1.27 +0.61", "Zn16 2.435 0.460 1.283 +1.29 +0.63", "Zn17 2.486 -3.280 -1.294 +1.28 +0.77", "Zn18 4.095 -0.509 -1.300 +1.28 +0.78", "Zn19 2.425 2.355 -1.302 +1.28 +0.78", "Zn20 -0.830 -3.276 -1.296 +1.27 +0.79"]}, "references": {"Li_Zn(-1)": "One Li lies on a 4-fold site of Zn, with 4 O at 1.97 to 1.98 Å.", "Si_Zn(+2)": "One Si lies on a 4-fold site of Zn, with 4 O at 1.66 to 1.67 Å."}, "primitive_cell_Å": ["3.2354 0.0000 0.0000", "-1.6177 2.8020 0.0000", "0.0000 0.0000 5.2115"], "supercell_matrix": [[2, 4, -1], [1, -3, -1], [-4, -3, -1]], "nearest_image_Å": 12.4}, "run_times": ["r²SCAN relaxation in VASP, with core levels and a triplet's single point, 3 runs (140 atoms): 739 to 1,361 s each on 16 vCPUs (AMD EPYC, Intel Xeon).", "r²SCAN relaxation of the perfect cell in VASP, with core levels (140 atoms): 606 s on 16 vCPUs (AMD EPYC).", "r²SCAN single point in VASP, and its Bader charges in critic2, 4 runs (140 atoms): 369 to 525 s each on 16 vCPUs (AMD EPYC).", "r²SCAN single points without a core hole and with each, in VASP, from a semilocal warm-up, 4 runs (140 atoms): 457 to 2,096 s each on 16 vCPUs (AMD EPYC, Intel Xeon).", "HSE06 single point without a core hole, in VASP, from a semilocal warm-up, 4 runs (140 atoms): 999 to 1,843 s each on 16 vCPUs (AMD EPYC, Intel Xeon).", "HSE06 single point with a core hole, in VASP, from a semilocal warm-up, 6 runs (140 atoms): 1,322 to 1,996 s each on 16 vCPUs (AMD EPYC, Intel Xeon).", "PBEsol single points without a core hole and with each, in VASP, from a semilocal warm-up, 4 runs (140 atoms): 369 to 512 s each on 16 vCPUs (AMD EPYC).", "PBEsol single point without a core hole, in VASP, from a semilocal warm-up (140 atoms): 241 s on 16 vCPUs (AMD EPYC)."]}